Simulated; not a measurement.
{"guest": "In", "face": "Mo₃Si(110)", "about": "In in place of Mo, from the face inwards. That bears on whether it gathers at the face of a growing film of Mo3Si, or is buried in it. The face was cut from the crystal with a = 4.89 Å, with Si outermost.", "method": "Plane-wave PAW DFT in VASP 6.6.1, with its usual datasets at 450 eV. rev-vdW-DF2 made the structures, from the proposals of the learned potential PET-MAD. RPBE, BEEF-vdW and r²SCAN+rVV10 are single points on those, with all lengths scaled to each one's own lattice. The face is an ideal one, in a small cell with no other defect, and energies are electronic unless they say otherwise. The slab is Mo36Si16, 10.1 Å thick with its lowest 16 atoms held, in a cell of 0.68 nm² by 23.9 Å. Its k-mesh is 3×3 for structures and 4×4 shifted for energies, which are extrapolated from a Gaussian smearing of 0.2 eV, and have a dipole correction. The slab's runs have no spin, and each state was tested for a magnet from one start in rev-vdW-DF2. Against rev-vdW-DF2's, lengths are +0.8% in RPBE, +0.4% in BEEF-vdW, -0.2% in r²SCAN+rVV10. The guest is counted from InH3 less 3/2 H2, in the gas, and the atom that it replaces from solid Mo, which needn't be in equilibrium with this compound.", "search": "One Mo atom was replaced in each of 4 of its planes. At each site, PET-MAD relaxed 32 starts up to 1.5 Å off the site, and DFT the lowest one or two that stayed within 2.4 Å of it and left the other atoms on theirs. Any structure in which whole planes of the film had slid was set aside, even if lower, since these values are for the unfaulted film. The guest may be lower between the atoms, on top of the face, or where a neighbour has filled the site, none of which is sought here, and nor is any barrier.", "known_errors": ["Our check against measurements, mostly quoted ones, had only lone atoms in pure metals, with no halogen and only two on a lattice site. It added the interstitials' zero-point energies. For the deepest H's energy against the enthalpy of solution in the bulk, in 14 cases (H), rev-vdW-DF2 was off by a mean 0.11 eV (24% of their mean size), and by 21% in the changes between them, which met our mark. The first figure is 42% in RPBE, 52% in BEEF-vdW and 23% in r²SCAN+rVV10. For the face's state against the deepest, beside the enthalpy of segregation, in 15 cases (C, S, Si and H), rev-vdW-DF2 was off by a mean 0.29 eV (23% of their mean size), and by 56% in the changes between them, which missed our mark. The first figure is 25% in RPBE, 25% in BEEF-vdW and 30% in r²SCAN+rVV10. Those on a lattice site were off by 0.70 eV (50%) and 0.75 eV (79%), against measurements that we had marked beforehand as weak.", "In random samples, the differences between a case's states and tops moved by a mean 0.01 eV (1% of their mean size) and at most 0.10 eV, in 174 cases, with two more k-points each way in rev-vdW-DF2. Lone atoms' formation energies then moved by a mean 0.01 eV (1% of their mean size) and at most 0.14 eV, in 171 cases. The Bader charges' grid wasn't tested.", "Our DFT code, a second code with its own datasets, differed on the energies between states and tops by a mean 0.02 eV (1% of their mean size) and at most 0.14 eV, in 122 cases, and in r²SCAN+rVV10 by a mean 0.02 eV (1% of their mean size) and at most 0.15 eV, in 122 cases. It didn't repeat the formation energies.", "On lattice sites, a larger slab moved those differences in rev-vdW-DF2 by a mean 0.11 eV (13% of their mean size) and at most 0.53 eV, in 18 cases, and the formation energies by a mean 0.09 eV (5% of their mean size) and at most 0.59 eV, in 20 cases.", "Between the atoms, a larger slab moved those differences in rev-vdW-DF2 by a mean 0.08 eV (4% of their mean size) and at most 0.37 eV, in 9 cases, and the formation energies by a mean 0.05 eV (4% of their mean size) and at most 0.20 eV, in 9 cases.", "With three times the starts, on the same potential, 1 of 119 states and 1 of 15 tops were new or over 0.05 eV lower."], "sites": [{"site_under_the_outermost_atoms_Å": 0.6, "the_guest_lies": "in the site", "formation_energy_eV": {"rev-vdW-DF2": -1.37, "RPBE": -0.84, "BEEF-vdW": -1.16, "r²SCAN+rVV10": -1.28, "range": "0.53 eV, 46% of their mean size", "signs": "agree"}, "energy_over_that_at_4.1_Å_eV": {"rev-vdW-DF2": -2.13, "RPBE": -2.07, "BEEF-vdW": -2.1, "r²SCAN+rVV10": -2.11, "range": "0.06 eV, 3% of their mean size", "signs": "agree"}, "in_rev-vdW-DF2": {"move_off_the_site_Å": 0.52, "height_over_the_clean_face's_outermost_atoms_Å": -0.08, "nearest_neighbours_Å": {"Si": [2.66, 2.66, 2.9, 3.21], "Mo": [2.95, 3.06, 3.06, 3.21, 3.21]}, "bader_charge_e": 0.35, "largest_move_of_a_film_atom_Å": 0.15, "it_and_its_neighbours_Å": "In 0.00 0.00 -0.08; Si 1.99 1.76 0.03; Si -1.00 -2.46 0.03; Si -2.36 1.67 0.04; Mo -1.54 1.09 -2.35; Mo 1.26 -2.38 -1.54; Mo 2.66 -0.39 -1.54; Mo -3.08 -0.76 -0.57; Mo -0.31 3.16 -0.57; Si 0.50 -0.35 -3.23"}}, {"site_under_the_outermost_atoms_Å": 1.5, "the_guest_lies": "beside or over the vacancy, rather than in it", "formation_energy_eV": {"rev-vdW-DF2": -0.77, "RPBE": -0.3, "BEEF-vdW": -0.55, "r²SCAN+rVV10": -0.68, "range": "0.47 eV, 82% of their mean size", "signs": "agree"}, "energy_over_that_at_4.1_Å_eV": {"rev-vdW-DF2": -1.53, "RPBE": -1.53, "BEEF-vdW": -1.48, "r²SCAN+rVV10": -1.5, "range": "0.05 eV, 3% of their mean size", "signs": "agree"}, "in_rev-vdW-DF2": {"move_off_the_site_Å": 1.73, "height_over_the_clean_face's_outermost_atoms_Å": 0.2, "nearest_neighbours_Å": {"Si": [2.47, 2.47], "Mo": [2.9, 2.9, 2.94, 2.95]}, "bader_charge_e": 0.02, "largest_move_of_a_film_atom_Å": 0.31, "it_and_its_neighbours_Å": "In 0.00 0.00 0.20; Si 0.91 -2.30 0.09; Si -0.90 2.30 0.09; Mo -1.32 -1.90 -1.54; Mo 1.32 1.91 -1.54; Mo -2.81 0.45 -0.57; Mo 2.81 -0.45 -0.57"}}, {"site_under_the_outermost_atoms_Å": 2.4, "the_guest_lies": "in the site", "formation_energy_eV": {"rev-vdW-DF2": 0.64, "RPBE": 1.15, "BEEF-vdW": 0.84, "r²SCAN+rVV10": 0.72, "range": "0.51 eV, 61% of their mean size", "signs": "agree"}, "energy_over_that_at_4.1_Å_eV": {"rev-vdW-DF2": -0.12, "RPBE": -0.07, "BEEF-vdW": -0.1, "r²SCAN+rVV10": -0.1, "range": "0.05 eV, of values near zero", "signs": "agree"}, "in_rev-vdW-DF2": {"move_off_the_site_Å": 0.09, "height_over_the_clean_face's_outermost_atoms_Å": -2.3, "nearest_neighbours_Å": {"Si": [2.58, 2.7, 2.85, 2.85], "Mo": [2.63, 2.66, 2.9, 2.9, 3.02, 3.02, 3.03, 3.03, 3.09, 3.09]}, "bader_charge_e": 0.17, "largest_move_of_a_film_atom_Å": 0.26, "it_and_its_neighbours_Å": "In 0.00 0.00 -2.30; Si -0.71 0.51 0.13; Mo -1.54 1.09 -4.12; Mo 1.55 -1.10 -0.43; Si 2.07 -1.46 -3.23; Si 0.61 2.62 -3.24; Si -2.27 -1.45 -3.24; Mo 2.67 1.14 -2.36; Mo -0.19 -2.89 -2.36; Mo 1.31 0.58 -4.96; Mo -0.11 -1.43 -4.96; Mo 1.25 2.15 -0.55; Mo -1.61 -1.89 -0.55; Mo -2.94 0.57 -1.53; Mo -1.52 2.58 -1.53"}}, {"site_under_the_outermost_atoms_Å": 4.1, "the_guest_lies": "in the site", "formation_energy_eV": {"rev-vdW-DF2": 0.76, "RPBE": 1.22, "BEEF-vdW": 0.94, "r²SCAN+rVV10": 0.82, "range": "0.46 eV, 49% of their mean size", "signs": "agree"}, "in_rev-vdW-DF2": {"move_off_the_site_Å": 0.08, "height_over_the_clean_face's_outermost_atoms_Å": -4.04, "nearest_neighbours_Å": {"Mo": [2.58, 2.6, 2.99, 2.99, 3.01, 3.01, 3.02, 3.02, 3.02, 3.02], "Si": [2.78, 2.78, 2.82, 2.83]}, "bader_charge_e": 0.19, "largest_move_of_a_film_atom_Å": 0.17, "it_and_its_neighbours_Å": "In 0.00 0.00 -4.04; Mo -1.50 1.06 -5.85; Mo 1.54 -1.09 -2.25; Si 2.12 1.57 -3.17; Si -0.77 -2.52 -3.17; Si -2.19 1.55 -3.18; Si 0.66 -0.47 -6.76; Mo 2.81 -0.47 -4.96; Mo 1.38 -2.49 -4.96; Mo -1.50 -0.46 -1.47; Mo -0.07 1.56 -1.47; Mo 1.34 2.05 -5.81; Mo -1.49 -1.94 -5.81; Mo -0.07 3.02 -4.06; Mo -2.87 -0.94 -4.06"}}], "run_times": ["rev-vdW-DF2 single points on a crystal at several volumes in VASP, 2 runs (1 to 8 atoms): 353 to 710 s each on 16 vCPUs (AMD EPYC).", "RPBE single points on a crystal at several volumes in VASP, 2 runs (1 to 8 atoms): 25 to 120 s each on 16 vCPUs (AMD EPYC).", "BEEF-vdW single points on a crystal at several volumes in VASP, 2 runs (1 to 8 atoms): 420 to 517 s each on 16 vCPUs (AMD EPYC, Intel Xeon).", "r²SCAN+rVV10 single points on a crystal at several volumes in VASP, 2 runs (1 to 8 atoms): 94 to 455 s each on 16 vCPUs (AMD EPYC).", "a search with the learned potential PET-MAD, 5 runs (52 atoms): 36 to 53 s each on 16 vCPUs (AMD EPYC, Intel Xeon).", "rev-vdW-DF2 relaxation of a slab in VASP, with the learned potential PET-MAD choosing the steps, 6 runs (52 atoms): 628 to 1,165 s each on 16 vCPUs (AMD EPYC, Intel Xeon).", "rev-vdW-DF2 single point on a slab in VASP, with Bader's charges by critic2, 5 runs (52 atoms): 695 to 934 s each on 16 vCPUs (AMD EPYC).", "RPBE, BEEF-vdW and r²SCAN+rVV10 single points on a slab in VASP, 5 runs (52 atoms): 2,684 to 3,393 s each on 16 vCPUs (AMD EPYC, Intel Xeon).", "rev-vdW-DF2 test for spin in VASP, 5 runs (52 atoms): 1,070 to 1,782 s each on 16 vCPUs (AMD EPYC).", "rev-vdW-DF2 relaxation of a molecule, and its single points in four functionals, in VASP, 2 runs (2 to 4 atoms): 132 to 344 s each on 16 vCPUs (AMD EPYC)."]}